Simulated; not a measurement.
{"formula": "Ca2H2(CN2)", "space_group": "P-3m1", "property": "refractive index and optical absorption", "method": {"name": "r²SCAN by independent particles, moved to HSE06's gap, without excitons, local fields, phonons or spin–orbit coupling", "program": "dft", "known_error": "In our tests on 54 crystals with direct gaps over 1.2 eV, it missed the refractive index measured below the gap by 3% on average, while Abbe numbers were about a quarter too high, and absorption near the edge was often only half the measured."}, "notes": ["Local fields, which are strong in a molecule or a molecular ion, would lower the index most along its bonds, and can halve the birefringence.", "The remaining notes are on the crystal's structure and ground state.", "The gap in r²SCAN is typically 20 to 30% too narrow, by our tests."], "values": {"refractive_index_at_long_wavelengths": 1.83, "electronic_permittivity": 3.36, "refractive_index_at_589_nm": 1.88, "refractive_index_at_589_nm_by_polarisation": {"across c": 1.74, "along c": 2.13}, "birefringence_at_long_wavelengths": 0.356, "birefringence_at_589_nm": 0.388, "abbe_number": 26, "onset_of_direct_absorption_at_1_per_μm_eV": 5.06, "onset_above_band_gap_eV": 1.03, "onset_of_direct_absorption_at_10_per_μm_eV": 5.11, "direct_absorption_at_589_nm_per_μm": 0, "efficiency_of_an_ideal_solar_cell_0.5_μm_thick_by_direct_absorption_percent": 0.0}, "structure": {"cell": {"a": 3.739, "c": 8.048}, "sites": [["Ca", "2d", "1/3", "2/3", 0.3017], ["C", "1a", 0, 0, 0], ["N", "2c", 0, 0, 0.1526], ["H", "2d", "1/3", "2/3", 0.5911]], "relaxed_in": "r²SCAN", "starting_structure": "a calculated one from the Alexandria database"}, "ground_state": {"method": "r²SCAN", "program": "dft", "energy_above_hull_meV_per_atom": 18, "magnetic_order": "none"}, "notes_on_the_results": {"notes": ["Every transition is moved up by 0.85 eV, which makes the least direct gap 4.93 eV, as in HSE06. The band gap in HSE06 is 4.03 eV, and without phonons nothing is absorbed between the two.", "The transition across r²SCAN's least direct gap, at L, is weak: its Kane energy 2|p|²/m is 0.08 eV, as a mean over polarisations (0.11 across c and 0.00 along c). The first transition at that point whose mean Kane energy is 1 eV or more lies 0.19 eV higher.", "The polarisations' onsets lie close together: their spread, from where one reaches 1 per μm to where all do, is 0.02 eV.", "Up to 12 eV, the mean ε₂, smoothed by 0.1 eV, has peaks of 4.3 at 5.3 eV, 6.1 at 7.5 eV and 3.4 at 9.6 eV.", "The onsets share the error of HSE06's gap. In our tests on crystals other than halides to which it gave 4 to 6 eV, HSE06 missed 14 measured band gaps by 0.4 eV on average, nearly always too narrow, and 28 edges of absorption by as much, either way."]}, "run_times": {"this_property": ["HSE06 single point with band energies (7 atoms, 75 k-points, bands at 8 k-points): 10 s on 16 vCPUs (Intel Xeon).", "r²SCAN single point with independent-particle optics (7 atoms, 243 k-points, 50 bands, k·p interpolation between the k-points): 29 s on 4 vCPUs (Intel Xeon).", "r²SCAN single point with independent-particle optics (7 atoms, 243 k-points, 1 k-point for the optics, 23 empty bands): 11 s on 4 vCPUs (Intel Xeon).", "Together these used 5.3 vCPU-minutes."]}}